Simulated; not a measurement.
{"formula": "CdTh(AsO4)2", "space_group": "I-4m2", "property": "orbital make-up of the electronic states", "method": {"name": "r²SCAN, with Löwdin's projections of the states", "program": "our DFT code", "known_error": "In our tests on 61 crystals, our DFT code and VASP agreed within 0.05 eV on a centre and 1 point on a share nine times in ten, but another choice of orbitals often changes a share by 10 to 60% of itself, and typically moves a centre by 0.1 eV, or by 0.3 for an early metal's d and 0.7 for a metal's p."}, "notes": ["Our DFT code projects the states on free atoms' orbitals, made orthogonal by Löwdin's method, and our own script averages over energy, so counts and shares are approximate.", "A shell's centre is the mean energy of the middle 80% of its filled states, over all its element's atoms, and its marks are the means around their 10% and 90% points. Its count includes its share of the bonds, so a formally empty shell has one too.", "What a shell has below the lowest energy that is counted, as in the 2s bands of N, O and F, is left out, so its count can be short.", "In our tests against measurement (in arXiv:1505.05245 and arXiv:2007.11150), r²SCAN put the d states of Zn and Cd 1.6 to 3.2 eV too high.", "Energies are from the valence-band top, and states are counted down to −12 eV, or −17 for Cd 4d and As 4s. A shell may have gaps between its marks, so its centre is a mean and needn't be a level. Weight in a distant band can pull a mark far out, and the centre too.", "The shares of the highest filled and the lowest empty state are means over any states that are degenerate with them. Those within 0.3 eV can differ, since a flatter band nearby can outweigh that state.", "In reality the 5f states of Th are much changed by spin–orbit coupling and by correlation, which are left out, so their figures are only a rough guide.", "The d shell of Th is wide enough to take in part of the neighbours' states, so its weight in the filled states can be too high.", "The f shell of Th is empty in the free atom, so its count is mixed in from other states, and its weight in the filled states depends much on the projection.", "These states are calculated without spin–orbit coupling, which would split Th 5f and Th 6d.", "The remaining notes are on the crystal's structure and ground state.", "The gap in r²SCAN is typically 20 to 30% too narrow, by our tests."], "caution": "Some of these results are doubtful; see the notes after them.", "structure": {"cell": {"a": 7.178, "c": 6.433}, "sites": [["Cd", "2a", 0, 0, 0], ["Th", "2c", 0, 0.5, 0.25], ["As", "2b", 0, 0, 0.5], ["As", "2d", 0, 0.5, 0.75], ["O", "8i", 0.1815, 0, 0.666], ["O", "8i", 0.3204, 0, 0.0788]], "relaxed_in": "r²SCAN", "starting_structure": "a calculated one from the Alexandria database"}, "values": {"filled_shells": {"Cd 4d": {"electrons_per_atom": 10.0, "centre_eV": -5.65, "lower_mark_eV": -6.1, "upper_mark_eV": -3.9}, "Th 6d": {"electrons_per_atom": 1.3, "centre_eV": -2.99, "lower_mark_eV": -6.0, "upper_mark_eV": -1.0}, "Th 5f": {"electrons_per_atom": 0.6, "centre_eV": -1.85, "lower_mark_eV": -4.9, "upper_mark_eV": -0.4}, "As 4s": {"electrons_per_atom": 0.5, "centre_eV": -7.9, "lower_mark_eV": -10.2, "upper_mark_eV": -6.3}, "As 4p": {"electrons_per_atom": 1.1, "centre_eV": -4.17, "lower_mark_eV": -5.4, "upper_mark_eV": -2.5}, "O 2p": {"electrons_per_atom": 4.9, "centre_eV": -1.88, "lower_mark_eV": -5.3, "upper_mark_eV": -0.3}}, "shares_within_0.3_eV_of_the_valence_band_top_percent": {"O 2p": 96, "Cd 4d": 1, "Th 5f": 1, "the rest": 2}, "shares_within_0.3_eV_of_the_conduction_band_bottom_percent": {"As 4s": 17, "O 2p": 15, "the rest": 68}, "shares_of_the_highest_filled_state_percent": {"O 2p": 97, "Cd 4d": 1, "Th 5f": 1, "the rest": 2}, "shares_of_the_lowest_empty_state_percent": {"As 4s": 16, "O 2p": 12, "the rest": 71}}, "ground_state": {"method": "r²SCAN", "program": "our DFT code", "energy_above_hull_meV_per_atom": 6, "magnetic_order": "none"}, "notes_on_the_results": {"notes": ["The rest of the states lies in shells that aren't named, such as most elements' outer s, or in no orbital, as between the atoms. At the conduction-band bottom it is so large that the named shells are a poor description. Most metals' empty p shells aren't projected on, so their neighbours' counts and shares take in part of that weight.", "The remaining notes are on the crystal's structure and ground state.", "The crystal lies 6 meV per atom above another structure of this formula, one from our own calculations in space group I-4."]}, "run_times": {"this_property": ["Our DFT code, r²SCAN single point with density of states (12 atoms, 6×6×6 k-mesh, 12×12×12 k-mesh for the density of states): 26 s on 16 vCPUs (Intel Xeon)."]}}